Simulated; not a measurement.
{"formula": "Ba3YIr2O9", "space_group": "P6_3/mmc", "property": "magnetic ground state among collinear orders", "method": {"name": "r²SCAN", "program": "dft", "known_error": "On oxides and halides that come out as metals without a U in our tests, it told rightly whether a magnet has a net moment or is an antiferromagnet in 25 of 44, and gave moments to 32 of 38 that have no magnetic order. Its competing phases and elements may have used one too. Put on one zero, their energies agreed within 0.13 meV per atom in nine of ten, but about one magnetic run in fifty ended in another state."}, "notes": ["The moments are spins alone, and a site's is that within a sphere whose radius is about 0.4 of its atom's shortest bond.", "A label such as O1 counts that element's sites, in the structure's order.", "The values with spin–orbit coupling rest on a further run, with no atom moved and the spins started along c. All the others leave it out.", "Without a U, r²SCAN can turn an insulating oxide or halide with moments into a metal.", "r²SCAN can give a metal moments that are too large, or that the real one lacks, and can choose the wrong order."], "caution": "Some of these results are doubtful; see the notes after them.", "structure": {"cell": {"a": 5.885, "c": 14.542}, "sites": [["Ba", "2b", 0, 0, 0.25], ["Ba", "4f", "1/3", "2/3", 0.0926], ["Y", "2a", 0, 0, 0], ["Ir", "4f", "1/3", "2/3", 0.6648], ["O", "6h", 0.5086, 0.0172, 0.25], ["O", "12k", 0.1766, 0.3532, 0.5873]], "relaxed_in": "r²SCAN", "starting_structure": "a calculated one from the Materials Project"}, "values": {"magnetic_order": "ferromagnetic", "kind_of_order_is_decided_in_this_method": false, "net_moment_μB_per_formula_unit": 0.92, "magnetisation_T": 0.049, "site_moments_μB": {"Ir": 0.17, "O1": 0.07, "O2": 0.03}, "spin_polarisation_at_fermi_level_percent": -44, "with_spin_orbit": {"sizes_of_spin_moments_μB": {"Ir": 0.13}, "net_spin_moment_μB_per_formula_unit": 0.71}, "without_it_on_the_same_k_points": {"sizes_of_spin_moments_μB": {"Ir": 0.17}, "net_spin_moment_μB_per_formula_unit": 0.88}, "list_of_orders": [{"order": "parallel spins", "energy_meV_per_magnetic_atom": 0}, {"order": "spins opposed in 1/3 of the Ir–Ir pairs at 5.88 Å", "energy_meV_per_magnetic_atom": 0.4}, {"order": "no moments", "energy_meV_per_magnetic_atom": 5.7}]}, "ground_state": {"method": "r²SCAN", "program": "dft", "energy_above_hull_meV_per_atom": 0}, "notes_on_the_results": {"notes": ["By their coarse meshes of k-points, the list's energies can be several meV off.", "The polarisation is averaged over about 0.1 eV, and is negative since it favours the minority spin.", "The magnetic order is undecided, since the lowest states are too close to rank with confidence. One of them has opposed spins and no net moment, and the values are for another.", "This is the lowest state found from 14 collinear starts. The list's distances and energies, per Ir, are from rougher runs with fewer k-points, on the structure relaxed from parallel spins. With the full k-points, and relaxed only where that promised a gain, the best other state lies 0.1 meV per Ir higher.", "The majority spin has a gap of 0.28 eV, with the Fermi level within 0.05 eV of its lower edge.", "Spin–orbit coupling takes the ground state's density of states at the Fermi level from 0.29 to 0.36 per eV per atom."]}}